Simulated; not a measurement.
{"formula": "Ba2AuAs", "space_group": "R3m", "property": "band gap", "method": {"name": "HSE06, without phonons or spin–orbit coupling, but for the values that name the coupling", "program": "dft", "known_error": "In our tests on 150 semiconductors to which it gave 1 to 4 eV, HSE06 missed the measured gap by 0.3 eV on average, and was up to about 1 eV too narrow in ionic ones."}, "notes": ["HSE06's band edges were sought on its k-mesh, at points where the ground state's bands lie at or near their edges, and where its own levels pointed to a narrower gap. So a place that symmetry doesn't fix is usually taken from those bands, and is only rough.", "The change that spin–orbit coupling makes to the gap is from HSE06 made self-consistent with it.", "In our tests on 16 gaps under 4 eV, HSE06 with the coupling was 0.2 eV narrower than measured on average, and it can be 1 eV narrower in an ionic crystal.", "Coordinates of k are in the reciprocal axes of the conventional cell."], "caution": "The crystal's structure or ground state is in some doubt; see the notes after the results.", "values": {"band_gap_eV": 1.09, "gap_type": "indirect", "valence_top_at": "near k = (0.15, 0.15, 1.5)", "conduction_bottom_at": "zone-boundary point k = (0, 0.5, 1)", "least_direct_gap_eV": 1.19, "least_direct_gap_at": "zone-boundary point k = (0, 0.5, 1)", "band_gap_with_spin_orbit_eV": 1.02, "least_direct_gap_with_spin_orbit_eV": 1.14}, "structure": {"cell": {"a": 4.675, "c": 23.575}, "sites": [["Ba", "3a", 0, 0, 0], ["Ba", "3a", 0, 0, 0.1843], ["Au", "3a", 0, 0, 0.4267], ["As", "3a", 0, 0, 0.5915]], "relaxed_in": "r²SCAN+rVV10", "starting_structure": "a calculated one from the Alexandria database"}, "ground_state": {"method": "r²SCAN+rVV10", "program": "dft", "energy_above_hull_meV_per_atom": 122, "band_gap_eV": 0.8, "band_gap_with_spin_orbit_eV": 0.74, "magnetic_order": "none"}, "notes_on_the_results": {"notes": ["The remaining notes are on the crystal's structure and ground state.", "Another structure of this formula, one from the Materials Project in space group Fm-3m, lies 106 meV per atom below the crystal."]}, "run_times": {"this_property": ["HSE06 single point with band energies, 2 runs (4 atoms): 14 s (108 k-points, bands at 5 k-points) and 14 s (36 k-points, bands at 1 k-point) on 16 vCPUs (AMD EPYC).", "HSE06+SOC single point with band energies (4 atoms, 36 k-points, bands at 1 k-point): 34 s on 16 vCPUs (AMD EPYC).", "Together these used 17 vCPU-minutes."]}}